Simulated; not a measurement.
{"formula": "RbPbBi", "space_group": "Imm2", "property": "optical response and colour of a metal", "method": {"name": "r²SCAN+rVV10", "program": "dft", "known_error": "In our tests on 21 metals, its reflectance near 633 nm missed the measured one by 4 percentage points in the median, but by 19 to 28 in copper, TiN and AuAl₂, and in an earlier test by 38 in VN."}, "notes": ["The spectrum is that of independent particles, without local fields or spin–orbit coupling. The free electrons' damping isn't calculated, but taken as 0.1 eV. The transitions between bands are smeared by 0.1 eV, and their lifetimes, which would smooth peaks and dips, are left out.", "A reflectance is a flat surface's at normal incidence, and the colour is that of its mirror reflection in daylight. They and ε are means over polarisations. The film is free-standing and has that mean ε, and the sunlight is AM1.5G. The sphere is far smaller than the wavelength, and a value for a range is a mean over photon energy.", "The lowest plasmon is taken as the first energy at which ε₁ rises through zero with an ε₂ under 2, or under 5 if that zero is sharp. The strongest peak of energy loss can lie far higher. Over 8 eV ε₁ often grazes zero, so the plasmon can be many eV wide, and another zero could have counted. Its energy hasn't been tested against measurement."], "values": {"unscreened_plasma_energy_of_free_electrons_eV": 3.97, "least_unscreened_plasma_energy_over_polarisations_eV": 0.43, "polarisation_of_plasmon_and_onset": "along b", "lowest_plasmon_eV": 10.67, "interband_onset_eV": null, "reflectance_percent": {"450 nm": 68, "550 nm": 72, "633 nm": 74, "650 nm": 74}, "permittivity_at_633_nm": {"ε1": -15, "ε2": 14}, "interband_ε2": {"0.5 eV": 6.3, "0.75 eV": 10, "1 eV": 28, "1.25 eV": 60, "1.5 eV": 36, "2 eV": 13, "3 eV": 3.5, "5 eV": 6.6}, "plasmonic_quality_−ε1/ε2_at_633_nm": 1.1, "colour_CIELAB": {"L*": 88, "a*": 0, "b*": 4, "C*": 4}, "sunlight_absorbed_by_an_opaque_piece_percent": 32, "daylight_through_a_10_nm_film_percent": 34, "width_of_hyperbolic_range_eV": 0.45, "absorption_of_a_small_sphere_in_water_um2_per_um3": {"400 to 700 nm": 34, "700 to 1350 nm": 3.3}, "mean_interband_ε2_from_800_to_2500_nm": 30}, "structure": {"cell": {"a": 6.848, "b": 6.668, "c": 9.793}, "sites": [["Rb", "2a", 0, 0, 0], ["Rb", "2b", 0, 0.5, 0.2478], ["Pb", "4d", 0, 0.2405, 0.6121], ["Bi", "4c", 0.238, 0, 0.3871]], "relaxed_in": "r²SCAN+rVV10", "starting_structure": "a calculated one, made by putting other elements into a structure from the Materials Project or the Crystallography Open Database and relaxing it with the learned potential PET-OMat"}, "ground_state": {"method": "r²SCAN+rVV10", "program": "dft", "energy_above_hull_meV_per_atom": 0, "magnetic_order": "none"}, "notes_on_the_results": {"notes": ["The free electrons' plasma energy is 3.97 eV (4.8 along a, 4.9 along b and 0.4 along c). The plasmon is given for light polarised along b, where the crystal conducts best. That polarisation's ε₁ first rises through zero at 0.88 eV, but with an ε₂ of 19 that is too damped to count as a plasmon. The lowest zero that is sharp, or has little loss, is the plasmon at 10.67 eV.", "Up to 8 eV, the mean ε₂ of the transitions between bands has local peaks of 59 at 1.3 eV and 7.0 at 4.9 eV. For light polarised along b, the ε₂ of the transitions between bands is already over 1 at 0.3 eV, the lowest energy that is looked at, so no onset is given. A clear window, in which it stays under 1 just above the plasmon, is looked for only where the plasmon lies under 5 eV.", "Between 0.5 and 5 eV, a small sphere of it in water absorbs with its most prominent peak at 3.21 eV, where its cross-section for each volume is 115 μm² per μm³ and ε is −2.9 + 2.7i for the polarisation that absorbs most. The sphere's plasmon needs ε₁ near −3.5 and a small ε₂.", "From 0.3 eV, the lowest energy that is looked at, to 0.75 eV the crystal is hyperbolic: ε₁ is negative for one polarisation and positive for another, and in both larger in size than ε₂. The loss matters least at 0.49 eV, where ε is −78 + 26i along a, −76 + 28i along b and 43 + 4.0i along c. Its upper end is set by the negative ε₁, and just beyond it ε is −11 + 12i along a."]}, "run_times": {"this_property": ["r²SCAN+rVV10 single point with independent-particle optics (6 atoms, 300 k-points, 150-point k-mesh for the optics, 99 bands, k·p interpolation between the k-points): 2.2 min on 4 vCPUs (Intel Xeon)."]}}